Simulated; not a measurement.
{"formula": "Rb2SbB3O8", "space_group": "P2_1/c", "property": "point defect", "of": {"defect": "Dy on Rb's site", "site": ["Rb", "4e", 0.2103, 0.0995, 0.416]}, "method": {"name": "HSE06 supercell at one k-point, with the atoms held where r²SCAN left them after a search in PBEsol, and corrected for its size, with the 4f electrons of Dy held in the core, as many as Dy³⁺ has", "program": "VASP 6.6.1, with our DFT code for the band gap and the permittivities, and pydefect 0.10.1 for the correction", "known_error": "This sort of defect wasn't checked systematically, but donors' levels deeper than 0.1 eV were 0.3 eV from measured ones on average, and anion vacancies' 0.5 eV; any level at which the 4f shell of Dy gains or loses an electron is missing, and so is any charge that needs one."}, "notes": ["VASP then ran HSE06 on three of the defect's structures and on the perfect cell, with the atoms held. Those are the states that were stable in r²SCAN or might become so, and the hybrid hasn't tested any other charge. The valence-band top is the perfect cell's highest level, moved by r²SCAN's step from its k-point to the true top, and the gap of 5.7 eV is HSE06's by our DFT code. These values leave out spin–orbit coupling, which hardly changes the ground state's gap.", "Only the nearest neighbours are listed, so longer bonds may be left out.", "The remaining notes are on the crystal's structure and ground state.", "The gap in r²SCAN is typically 20 to 30% too narrow, by our tests."], "caution": "Some of these results are doubtful; see the notes after them.", "structure": {"cell": {"a": 5.97, "b": 11.368, "c": 11.376, "beta": 103.67}, "sites": [["Rb", "4e", 0.2103, 0.0995, 0.416], ["Rb", "4e", 0.2504, 0.0977, 0.0175], ["Sb", "4e", 0.3695, 0.6902, 0.7193], ["B", "4e", 0.0989, 0.1666, 0.7073], ["B", "4e", 0.2423, 0.7405, 0.4468], ["B", "4e", 0.3332, 0.5237, 0.2046], ["O", "4e", 0.0155, 0.736, 0.9015], ["O", "4e", 0.0479, 0.6526, 0.7068], ["O", "4e", 0.1507, 0.0499, 0.6631], ["O", "4e", 0.2907, 0.641, 0.1806], ["O", "4e", 0.3094, 0.2276, 0.7701], ["O", "4e", 0.3078, 0.6614, 0.5416], ["O", "4e", 0.4159, 0.7153, 0.8979], ["O", "4e", 0.4506, 0.5175, 0.7403]], "relaxed_in": "r²SCAN", "starting_structure": "a measured one from the Crystallography Open Database"}, "values": {"host_band_gap_eV": 5.67, "stable_charges": [2, 0], "further_charges_may_be_stable": true, "transition_levels": [{"charges": "+2/0", "above_valence_band_eV": 2.94, "below_conduction_band_eV": 2.73}]}, "ground_state": {"method": "r²SCAN", "program": "our DFT code", "energy_above_hull_meV_per_atom": 0, "magnetic_order": "none"}, "notes_on_the_results": {"notes": ["Charges from +2 to 0 were calculated, in a supercell of 112 atoms whose images lie 11.5 Å apart. There, at one mean-value k-point, away from Γ, VASP relaxed 13 defect structures with PBEsol, and then, with r²SCAN, the best at each charge that the defect held. A relaxation stops, often at its first step in the second functional, once it is predicted to gain under 4 meV more in the first or 8 meV in the second, and that gain is counted. One that runs out of steps may have up to 50 meV left. The size correction (after Kumagai and Oba) uses a static permittivity of 6.2 to 7.1 by axis. Of two sites it is on the one that is lowest at a charge of +2, by 0.63 eV in PBEsol. Its other charges were started only there, and on another site its levels may differ.", "As the Fermi level rises through the gap, the defect's charge goes from +2 to 0. (+2/0) lies 2.94 eV above the valence-band top and 2.73 eV below the conduction-band bottom. It takes more than one electron at once (negative U), and there the charge +1 lies 0.54 eV higher. No negative state was found to be stable in the gap.", "Counting from the valence-band top, the study from r²SCAN's energies, in the same gap, has (+2/0) at 2.88 eV.", "At a charge of +2, it has 7 O at 2.31 to 3.10 Å and 1 B at 2.89 Å, where Rb had 7 O at 2.72 to 3.14 Å and 1 B at 3.32 Å (of which 1 O is now 3.47 Å away), and lies 0.8 Å off the site. At a charge of 0, it has 7 O at 2.10 to 2.96 Å and 1 B at 3.03 Å, where Rb had 7 O at 2.72 to 3.14 Å and 1 B at 3.32 Å (of which 1 O is now 3.24 Å away), and one O atom has moved 2.0 Å towards the defect's site.", "The 4f electrons of Dy are held in the core, so any band edge, level or trapping that they would bring is left out. No run was made at a negative charge, since the search stops where PBEsol shows no level of the defect's own for more electrons, so such a state isn't ruled out.", "HSE06 often makes so wide a gap too narrow, by a few tenths of an eV or, in the widest, by over 2 eV, so levels may lie further from one edge or both than is given, and one just inside the true gap may be missed."]}, "run_times": {"this_property": ["Our DFT code, r²SCAN single point (56 atoms, 16 k-points): 12 s on 16 vCPUs (Intel Xeon).", "Our DFT code, HSE06 single point with band energies (56 atoms, 8 k-points, bands at 1 k-point): 4.4 min on 32 vCPUs (Intel Xeon).", "Our DFT code, r²SCAN single point with band energies (56 atoms, 36 k-points, bands at 4 k-points): 16 s on 16 vCPUs (Intel Xeon).", "Our DFT code, r²SCAN DFPT Γ-point phonons, permittivity and Born charges with their ground state (56 atoms, 16 k-points, further k-points of its own for the field's response): 2.1 min on 16 vCPUs (AMD EPYC).", "pydefect, finite-size charge corrections, 12 runs: 2 to 4 s each on 4 vCPUs, summing to 30 s.", "Its runs, timed or not, include those on the perfect crystal, and the semilocal search for the defect's structures."]}}